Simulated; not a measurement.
{"formula": "K3AsSe3", "space_group": "P2_13", "property": "spin–orbit splittings at the band edges", "method": {"name": "r²SCAN with spin–orbit coupling", "program": "dft", "known_error": "In our tests on 11 semiconductors with no atom heavier than tellurium, r²SCAN's split-off energies were typically 5% under the measured ones (in Carrier and Wei, arXiv:cond-mat/0403409), while its gaps are usually too narrow, and its spin splittings have had only one test against measurement (Sakano et al., arXiv:1205.3005)."}, "notes": ["The bands, and so the gap, were made self-consistent with spin–orbit coupling, with no atom moved.", "Coordinates of k are in the reciprocal axes of the conventional cell.", "The remaining notes are on the crystal's structure and ground state.", "The gap in r²SCAN+rVV10 is typically 20 to 30% too narrow, by our tests."], "structure": {"cell": {"a": 9.635}, "sites": [["K", "4a", 0.0755, 0.0755, 0.0755], ["K", "4a", 0.3139, 0.3139, 0.3139], ["K", "4a", 0.8188, 0.8188, 0.8188], ["As", "4a", 0.5248, 0.5248, 0.5248], ["Se", "12b", 0.0045, 0.2123, 0.3977]], "relaxed_in": "r²SCAN+rVV10", "starting_structure": "a calculated one from the Materials Project"}, "values": {"r²SCAN_gap_without_the_coupling_eV": 2.45, "r²SCAN_gap_with_the_coupling_eV": 2.38, "valence_top_at": "near k = (0.12, 0.12, 0.12)", "conduction_bottom_at": "near k = (0.21, 0.21, 0.21)", "valence_spin_splitting_meV": 30, "conduction_spin_splitting_meV": 13}, "ground_state": {"method": "r²SCAN+rVV10", "program": "dft", "energy_above_hull_meV_per_atom": 0, "magnetic_order": "none"}, "notes_on_the_results": {"notes": ["Without the coupling, neither edge is a threefold level that lies clear of the other bands, so no split-off energy is given.", "Spins at the valence edge: the band's two branches lie 30 meV apart. The edge lies 0.141 Å⁻¹ from Γ, where time reversal makes them meet, and 12 meV higher than the band there. At Γ the level is fourfold, or nearly, so no one linear coefficient describes it. In the directions that were tried, a step of 0.004 Å⁻¹ parts the two levels nearest the gap as an α of up to 0.06 eV Å would, which doesn't count.", "Spins at the conduction edge: the band's two branches lie 13 meV apart. The edge is a valley away from the k-points at which time reversal makes them meet, so it has no linear coefficient. Of such points the band comes nearest to the edge at X, 17 meV higher, near which its branches part by 2αk, with α of 0.13 eV Å along [1 0 0] and next to nothing across it."]}, "run_times": {"this_property": ["r²SCAN single point, 2 runs (28 atoms): 21 s (3×3×3 k-mesh) and 47 s (54 k-points) on 4 vCPUs (AMD EPYC).", "r²SCAN single point with band energies, 2 runs (28 atoms, 3×3×3 k-mesh): 23 s (bands at 15 k-points) and 26 s (bands at 20 k-points) on 16 vCPUs (AMD EPYC).", "r²SCAN+SOC single point with band energies (28 atoms, 3×3×3 k-mesh, with a search for the band edges over many further k-points): 2.4 min on 16 vCPUs (AMD EPYC).", "Together these used 57 vCPU-minutes."]}}